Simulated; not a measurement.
{"formula": "Sc2ZrNi9", "space_group": "P6_3/mmc", "property": "magnetic ground state among collinear orders", "method": {"name": "r²SCAN", "program": "dft", "known_error": "On metals of V to Ni other than oxides and halides in our tests, it told rightly whether a magnet has a net moment or is an antiferromagnet in 82 of 96, made strong magnets' net moments 14% too large on average, and gave moments to 13 of 22 that have no magnetic order. Its competing phases and elements may have used any of our builds. Put on one zero, their energies agreed within 0.13 meV per atom in nine of ten, but about one magnetic run in fifty ended in another state."}, "notes": ["The moments are spins alone, and a site's is that within a sphere whose radius is about 0.4 of its atom's shortest bond.", "A label such as Ni1 counts that element's sites, in the structure's order.", "Moments that are too large can reverse the polarisation's sign, as they do in iron.", "In our tests r²SCAN made most magnetic metals' net moments too large, a few by over half. A weak moment can be several times too large, and even a large one may not be real."], "caution": "Some of these results are doubtful; see the notes after them.", "structure": {"cell": {"a": 4.763, "c": 15.711}, "sites": [["Sc", "4f", "1/3", "2/3", 0.0412], ["Zr", "2c", "1/3", "2/3", 0.25], ["Ni", "2a", 0, 0, 0], ["Ni", "2b", 0, 0, 0.25], ["Ni", "2d", "1/3", "2/3", 0.75], ["Ni", "12k", 0.1676, 0.3352, 0.6245]], "relaxed_in": "r²SCAN", "starting_structure": "a calculated one from the Alexandria database"}, "values": {"magnetic_order": "ferromagnetic", "kind_of_order_is_decided_in_this_method": false, "net_moment_μB_per_formula_unit": 0.97, "magnetisation_T": 0.073, "site_moments_μB": {"Sc": -0.05, "Zr": -0.06, "Ni1": 0.17, "Ni2": 0.1, "Ni3": 0.12, "Ni4": 0.17}, "spin_polarisation_at_fermi_level_percent": -26, "list_of_orders": [{"order": "parallel spins", "energy_meV_per_magnetic_atom": 0}, {"order": "no moments", "energy_meV_per_magnetic_atom": 1.7}]}, "ground_state": {"method": "r²SCAN", "program": "dft", "energy_above_hull_meV_per_atom": 14}, "notes_on_the_results": {"notes": ["By their coarse meshes of k-points, the list's energies can be several meV off.", "The polarisation is averaged over about 0.1 eV, and is negative since it favours the minority spin.", "The magnetic order is undecided, since the lowest states are too close to rank with confidence. One of them has no moments, and the values are for another. DFT often gives a metal weak moments that the real one lacks, so this one's may not be real.", "This is the lowest state found from 46 collinear starts. The list's distances and energies, per Ni, are from rougher runs with fewer k-points, on the structure relaxed from parallel spins. With the full k-points, and relaxed only where that promised a gain, the best other state lies 1.0 meV per Ni higher."]}}